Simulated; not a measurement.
{"formula": "BaNb3O7N", "space_group": "Cm", "property": "relaxed structure and formation energy", "method": {"name": "r²SCAN", "program": "dft", "known_error": "On oxides and halides in our tests, it missed measured formation enthalpies by 0.07 eV per atom and volumes by 1% on average. Its competing phases and elements may have used any of our builds. Put on one zero, their energies agreed within 0.13 meV per atom in nine of ten, but about one magnetic run in fifty ended in another state."}, "notes": ["A learned potential took the relaxation's first steps, and DFT finished it. No distortion of lower symmetry was looked for, except any that an order of spins or orbitals brings, so the crystal may be unstable against one.", "The hull is built from a list of measured and predicted phases of these elements, in the same method. Most of those were relaxed by a learned potential and then loosely by DFT, which in a few left the potential's cell as it was.", "In our tests the cohesive energies of 22 transition metals missed by 0.4 eV per atom on average, and a compound carries its elements' errors in proportion.", "A label such as Ba1 counts that element's sites, in the structure's order.", "The formation energy is relative to bcc Ba, bcc Nb, O₂ molecules and N₂ molecules.", "The gap in r²SCAN is typically 20 to 30% too narrow, by our tests."], "structure": {"cell": {"a": 20.874, "b": 3.834, "c": 8.97, "beta": 91.07}, "sites": [["Ba", "2a", 0, 0, 0], ["Ba", "2a", 0.036, 0, 0.5052], ["Nb", "2a", 0.2568, 0, 0.9912], ["Nb", "2a", 0.384, 0, 0.3087], ["Nb", "2a", 0.3892, 0, 0.6798], ["Nb", "2a", 0.6476, 0, 0.193], ["Nb", "2a", 0.6493, 0, 0.8138], ["Nb", "2a", 0.7759, 0, 0.5043], ["O", "2a", 0.1662, 0, 0.1679], ["O", "2a", 0.303, 0, 0.503], ["O", "2a", 0.3083, 0, 0.1646], ["O", "2a", 0.3148, 0, 0.8473], ["O", "2a", 0.4479, 0, 0.1756], ["O", "2a", 0.453, 0, 0.8198], ["O", "2a", 0.5815, 0, 0.6849], ["O", "2a", 0.5819, 0, 0.3195], ["O", "2a", 0.5958, 0, 0.0066], ["O", "2a", 0.7195, 0, 0.6536], ["O", "2a", 0.7199, 0, 0.3461], ["O", "2a", 0.7289, 0, 0.0124], ["O", "2a", 0.8607, 0, 0.343], ["O", "2a", 0.8608, 0, 0.6594], ["N", "2a", 0.1726, 0, 0.8495], ["N", "2a", 0.4362, 0, 0.4995]], "relaxed_in": "r²SCAN", "before_relaxation": {"source": "a calculated one from the Materials Project", "space_group": "Cm", "cell": {"a": 21.202, "b": 3.876, "c": 9.119, "beta": 91.48}, "sites": [["Ba", "2a", 0, 0, 0], ["Ba", "2a", 0.0346, 0, 0.5007], ["Nb", "2a", 0.258, 0, 0.9889], ["Nb", "2a", 0.3853, 0, 0.3092], ["Nb", "2a", 0.3898, 0, 0.6803], ["Nb", "2a", 0.6488, 0, 0.1903], ["Nb", "2a", 0.6491, 0, 0.8113], ["Nb", "2a", 0.776, 0, 0.5054], ["O", "2a", 0.1689, 0, 0.1634], ["O", "2a", 0.3035, 0, 0.5037], ["O", "2a", 0.3116, 0, 0.1598], ["O", "2a", 0.315, 0, 0.8447], ["O", "2a", 0.4508, 0, 0.1809], ["O", "2a", 0.4528, 0, 0.8239], ["O", "2a", 0.5811, 0, 0.6815], ["O", "2a", 0.5836, 0, 0.3168], ["O", "2a", 0.5963, 0, 0.0042], ["O", "2a", 0.7193, 0, 0.6528], ["O", "2a", 0.7203, 0, 0.3461], ["O", "2a", 0.7305, 0, 0.0101], ["O", "2a", 0.8623, 0, 0.344], ["O", "2a", 0.8616, 0, 0.6599], ["N", "2a", 0.1728, 0, 0.8466], ["N", "2a", 0.4368, 0, 0.5018]]}}, "values": {"formation_energy_eV_per_atom": -2.748, "energy_above_hull_meV_per_atom": 90, "cohesive_energy_eV_per_atom": 6.58, "band_gap_eV": 1.83, "gap_is_direct": true, "least_direct_gap_eV": 1.83, "density_g_per_cm3": 5.02, "volume_Å3_per_atom": 14.95, "magnetic_order": "none", "dimensions_of_bonding": 3, "is_polar": true, "nearest_neighbours_Å": {"Nb–O": 1.79, "Nb–N": 1.91, "Ba–O": 2.67}, "neighbours": {"Ba1": "6 O (2 at 2.68, 2 at 2.72 and 2 at 2.77 Å) [BaO₆ trigonal prism]", "Ba2": "4 O (2 at 2.67 and 2 at 2.73 Å) and 2 N at 2.83 Å [BaO₄N₂ trigonal prism]", "Nb1 and Nb2": "5 O (4 at 1.79 to 2.02 and 1 at 2.45 to 2.49 Å) and 1 N at 2.01 to 2.15 Å [NbO₅N octahedron, uneven bonds, angles 73 to 107°]", "Nb3": "5 O at 1.81 to 2.38 Å and 1 N at 1.91 Å [NbO₅N octahedron, uneven bonds, angles 74 to 106°]", "Nb4": "6 O (5 at 1.80 to 2.02 and 1 at 2.37 Å) [NbO₆ octahedron, uneven bonds, angles 77 to 103°]", "Nb5": "4 O (1 at 1.81, 2 at 2.07 to 2.08 and 1 at 2.41 Å) and 2 N at 2.00 Å [NbO₄N₂ octahedron, uneven bonds, angles 74 to 107°]", "Nb6": "6 O at 1.80 to 2.31 Å [NbO₆ octahedron, uneven bonds, angles 77 to 101°]", "O1": "3 Nb (2 at 1.97 and 1 at 2.49 Å, the nearest two 153° apart)", "O2 and O12": "4 Nb (2 at 2.00 to 2.01 and 2 at 2.37 to 2.45 Å, the nearest two 144 to 147° apart)", "O3 and O11": "2 Nb at 1.82 to 2.02 Å (164 to 172° apart)", "O4 and O10": "2 Nb (1 at 1.79 to 1.80 and 1 at 2.07 to 2.18 Å) (176 to 177° apart)", "O5, O6, O7 and O8": "1 Nb at 1.80 to 1.81 Å and 2 Ba at 2.67 to 2.73 Å", "O9": "2 Nb at 1.97 and 2.08 Å (114° apart) and 2 Ba at 2.77 Å", "O13": "3 Nb (2 at 2.00 and 1 at 2.31 Å, the nearest two 146° apart)", "O14": "3 Nb (2 at 2.01 and 1 at 2.23 Å)", "N1": "3 Nb (2 at 2.00 and 1 at 2.15 Å)", "N2": "2 Nb at 1.91 and 2.01 Å (116° apart) and 2 Ba at 2.83 Å"}, "shortest_distances_of_other_pairs_Å": {"Nb–Nb": 3.33, "Ba–Ba": 3.83, "Ba–Nb": 3.96}, "lowest_mixture_of_other_formulas": [{"formula": "BaNb2O6", "space_group": "P2_1/c", "share_of_atoms": 0.75, "formation_energy_eV_per_atom": -3.121, "structure_is_from": "the Materials Project"}, {"formula": "NbON", "space_group": "P2_1/c", "share_of_atoms": 0.25, "formation_energy_eV_per_atom": -1.989, "structure_is_from": "the Materials Project"}], "energy_above_that_mixture_meV_per_atom": 90}, "notes_on_the_results": {"notes": ["Through its 6 O, Ba1 shares faces with 2 Ba, and corners with 8 Nb. Through its 4 O and 2 N, Ba2 shares faces with 2 Ba, and corners with 8 Nb. Through its 4 to 6 O and 0 to 2 N, each Nb shares edges with 3 to 4 Nb, and corners with 0 to 4 Ba and 3 to 4 Nb (Nb–O/N–Nb 144 to 177°).", "Another structure of this formula, one from the Materials Project in space group Cm too but with its atoms arranged differently, lies 5 meV per atom below the crystal. That structure has a formation energy of −2.753 eV per atom and 14.9 Å³ per atom, and is listed with 24 atoms in its primitive cell. On its own mesh of k-points, that structure's gap is 1.8 eV in r²SCAN.", "No moments survive from a start with parallel spins.", "The band gap is direct, at Γ."]}, "run_times": {"relaxation_and_ground_state": ["The learned potential PET-MAD, first guess at the structure, which DFT may not use (24 atoms): 12 s on 4 vCPUs (AMD EPYC).", "r²SCAN single point, 2 runs (24 atoms): 14 s (36 k-points, spin-polarised) and 19 s (120 k-points) on 16 vCPUs (AMD EPYC).", "r²SCAN relaxation (24 atoms, 36 k-points, 9 steps): 19 s on 16 vCPUs (AMD EPYC).", "r²SCAN single point with band energies (24 atoms, 36 k-points, bands at 62 k-points): 20 s on 16 vCPUs (AMD EPYC).", "r²SCAN single point with band energies (24 atoms, 36 k-points, bands at 10 k-points): 34 s on 4 vCPUs (AMD EPYC).", "Together these used 22 vCPU-minutes."]}}